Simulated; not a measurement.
{"formula": "PbMgOsO6", "space_group": "P312", "property": "Mössbauer parameters", "of": {"nucleus": "189Os"}, "method": {"name": "r²SCAN", "program": "dft", "known_error": "These runs use's own PAW data, which differ from the ground state's."}, "notes": ["The parameters are for atoms at rest. Velocities are for the γ ray of 36.2 keV. The coupling is eQVzz, for the ground level's tabulated quadrupole moment Q of +860 mb (Stone, IAEA, INDC(NDS)-0833, 2021).", "The isomer shift is against a source of ¹⁸⁹Ir, from the density at the nucleus by a straight line that is fitted to the measured shifts of 5 sites. So few sites, none of them in an alloy, make the known error itself unsure, and three of them are complex ions, which we calculated in salts of our own choice. We haven't compared this nucleus's calculated couplings with measured ones.", "Spin–orbit coupling is left out, which can move the gradients at and beside Pb and Os. In our tests it moved some heavy elements' by next to nothing, and Bi's in Bi₂Se₃ by over half."], "caution": "The crystal's structure or ground state is in some doubt; see the notes after the results.", "values": {"sites": {"Os": {"isomer_shift_mm_per_s": -2.41, "quadrupole_coupling_mm_per_s": 4.42, "Vzz_1e21_V_per_m2": 6.2, "asymmetry": 0, "Vzz_axis": "along c"}}}, "structure": {"cell": {"a": 5.226, "c": 4.994}, "sites": [["Pb", "1a", 0, 0, 0], ["Mg", "1d", "1/3", "2/3", 0.5], ["Os", "1f", "2/3", "1/3", 0.5], ["O", "6l", 0.3937, 0.0268, 0.7131]], "relaxed_in": "r²SCAN", "starting_structure": "a calculated one from the Alexandria database"}, "ground_state": {"method": "r²SCAN", "program": "dft", "energy_above_hull_meV_per_atom": 27, "magnetic_order": "none"}, "notes_on_the_results": {"notes": ["By Löwdin's projections in the DFT code, Os's d orbitals hold 5.41 electrons, and dxy + dx²−y² − (dxz + dyz)/2 − dz² is +0.11, with z along the axis of Vzz. These counts move charge from anions to cations, so they compare only between sites with like neighbours, and to about 0.03 electron. A positive imbalance makes Vzz more positive, but uneven p orbitals, which aren't counted, often outweigh it.", "The remaining notes are on the crystal's structure and ground state.", "The ground state's bands, in r²SCAN, touch or overlap only slightly, and that functional can close a real gap.", "Spin–orbit coupling takes the ground state's density of states at the Fermi level from 0.07 to 0.09 per eV per atom."]}, "run_times": {"this_property": ["r²SCAN single point with electric field gradients (9 atoms, 4,116 k-points): 52 s on 4 vCPUs (Intel Xeon).", "r²SCAN single point with electric field gradients on a coarser k-mesh as a check (9 atoms, 1,872 k-points): 84 s on 4 vCPUs (Intel Xeon).", "r²SCAN single point (9 atoms, 10×10×10 k-mesh): 44 s on 4 vCPUs (Intel Xeon).", "Together these used 12 vCPU-minutes."]}}